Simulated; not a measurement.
{"formula": "LaPtCrO6", "space_group": "P-31c", "property": "lattice thermal conductivity", "of": {"temperature_K": 300}, "method": {"name": "harmonic phonons by finite displacements in r²SCAN", "program": "Our DFT code for the forces and phonopy 4.13 for the interpolation, with our own scripts for the force constants and sums", "known_error": "In our tests of r²SCAN, 11 of 136 crystals with a measured structure had an imaginary mode, and in 7 crystals whose lowest mode was at 20i to 73i cm⁻¹, VASP's lay within 9 cm⁻¹ of it."}, "notes": ["The values leave out spin–orbit coupling.", "The remaining notes are on the crystal's structure and ground state.", "The ground state's two gaps alone don't show whether spin–orbit coupling has inverted the bands.", "With spin–orbit coupling a gap in r²SCAN is usually too narrow, unless the bands are inverted, so it needn't be nearer the real one than the gap without.", "r²SCAN can choose the wrong magnetic order, or give one to a crystal that really has none."], "caution": "The crystal's structure or ground state is in some doubt; see the notes after the results.", "values": {"conductivity_W_per_m_K": null}, "structure": {"cell": {"a": 5.136, "c": 10.213}, "sites": [["La", "2b", 0, 0, 0], ["Pt", "2c", "1/3", "2/3", 0.25], ["Cr", "2d", "2/3", "1/3", 0.25], ["O", "12i", 0.0152, 0.3847, 0.6461]], "relaxed_in": "r²SCAN", "starting_structure": "a calculated one from the Open Quantum Materials Database"}, "ground_state": {"method": "r²SCAN", "program": "our DFT code", "energy_above_hull_meV_per_atom": 104, "magnetic_order": "antiferromagnetic", "kind_of_order_is_decided_in_this_method": false}, "notes_on_the_results": {"notes": ["No conductivity was calculated, since the Boltzmann equation needs every phonon to be real.", "There are imaginary modes at 1 of the 4 wavevectors that were calculated. The lowest calculated mode is 26i cm⁻¹ at M. It has 52% of its kinetic energy on La, 22% on Pt, 15% on O and 12% on Cr, and moves the atoms mostly perpendicular to c. La moves furthest. So the crystal would distort at 0 K, unless zero-point motion prevents it. Heat can make such a structure stable, which harmonic phonons can't show.", "The remaining notes are on the crystal's structure and ground state.", "The magnetic order is undecided, since the lowest states are too close to rank with confidence.", "The gap depends on the order: in r²SCAN and on the same k-points, another state, with a net moment of 1.0 μB per formula unit, has a gap that is 0.22 eV narrower.", "Without a U, the gap in r²SCAN of a compound with moments on an open d shell can be several times too narrow."]}, "run_times": {"this_property": ["Our DFT code, r²SCAN single point, 48 runs (spin-polarised): from 23 s (18 atoms, 256 k-points) to 4.7 min (36 atoms, 128 k-points) on 16 vCPUs (AMD EPYC), summing to 94 min.", "Our DFT code, PBEsol+U single point, 13 runs (18 atoms, spin-polarised): from 9 s (32 k-points, light settings) to 43 s (256 k-points) on 4 vCPUs (AMD EPYC), summing to 5.0 min.", "Our DFT code, PBEsol+U search for the lowest filling of the orbitals, 2 runs (18 atoms, 12 k-points, spin-polarised, light settings): 10 s to 1.9 min each on 4 vCPUs (AMD EPYC).", "Our DFT code, PBEsol+U relaxation, 2 runs (18 atoms, spin-polarised): 14 s (108 k-points, 5 steps) and 17 s (256 k-points, 2 steps) on 16 vCPUs (AMD EPYC).", "Our DFT code, PBEsol+U single point with band energies, 4 runs (18 atoms, 256 k-points, spin-polarised): from 20 s (bands at 21 k-points) to 58 s (bands at 397 k-points) on 16 vCPUs (AMD EPYC), summing to 2.1 min.", "phonopy, phonon spectrum and thermal properties from given force constants (18 atoms): 2 s on 4 vCPUs (AMD EPYC).", "phonopy, phonon density of states from given force constants (18 atoms): 2 s on 4 vCPUs (AMD EPYC).", "Together these used 26 vCPU-hours."]}}